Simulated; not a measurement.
{"formula": "Lu6UO12", "space_group": "R-3", "property": "Bader charges", "method": {"name": "r²SCAN, with Bader's analysis of the density", "program": "our DFT code", "known_error": "In our tests on over 100 crystals, our DFT code's and VASP's mean charges of an element differed by 0.01 e in the median, and by about 0.3 e at most, in perchlorates, where our DFT code's match a calculation with all the electrons."}, "notes": ["Sites are numbered by element in the order of the structure's list, and are given only where an element's atoms differ by 0.05 e or more.", "A Bader charge is not an oxidation state: in a salt it's usually smaller, and in an alloy it also counts how the atoms share the space.", "Our own script averages the atoms' charges, and gives any maximum of the density on a bond between two like atoms of a non-metal or metalloid to those atoms.", "The values leave out spin–orbit coupling.", "The remaining notes are on the crystal's structure and ground state.", "Where empty 5f levels set the gap, that in r²SCAN can be far narrower than a hybrid functional's, and we haven't tested it against measurement.", "With spin–orbit coupling a gap in r²SCAN is usually too narrow, so it needn't be nearer the real one than the gap without."], "values": {"mean_charges_e": {"Lu": 2.21, "U": 2.98, "O": -1.35}, "charges_of_unlike_sites_e": {"O1": -1.44, "O2": -1.27}, "mean_basin_volumes_Å3": {"Lu": 12.0, "U": 14.3, "O": 14.0}}, "structure": {"cell": {"a": 9.786, "c": 9.169}, "sites": [["Lu", "18f", 0.0348, 0.2495, 0.6399], ["U", "3a", 0, 0, 0], ["O", "18f", 0.0281, 0.2178, 0.3955], ["O", "18f", 0.0312, 0.1966, 0.884]], "relaxed_in": "r²SCAN", "starting_structure": "a calculated one from the Materials Project"}, "ground_state": {"method": "r²SCAN", "program": "our DFT code", "energy_above_hull_meV_per_atom": 0, "magnetic_order": "none"}, "run_times": {"this_property": ["Our DFT code, r²SCAN single point with Bader charges (19 atoms, 160 k-points): 41 s on 4 vCPUs (AMD EPYC)."]}}